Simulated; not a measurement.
{"material": "amorphous Si₈₈Al₁₂ oxide", "family": "silicate glasses and oxynitrides", "design": {"base": "Si", "second": "Al", "second_percent": 12, "third": null, "third_percent": 0, "fourth": null, "fourth_percent": 0, "nitrogen": 0}, "nominal_atomic_percent": {"Al": 4.08, "O": 65.99, "Si": 29.93}, "method": "One cell of this glass, which learned potentials quenched from the melt and DFT then relaxed. One cell's values scatter about the glass's. Springs kept the hot anions from pairing. So fast a quench leaves more disorder than a real glass has, and the composition may really crystallise or unmix. VASP then calculated the cells in r²SCAN+rVV10 at one k-point, without spin. A cell counts as relaxed if no force is over 0.15 eV/Å. A learned potential proposes how the ions follow a strain or a field, and directions in which it slides are pinned. That can leave one cell's modulus a fifth too high. The moduli are Voigt's averages, an upper bound. Neighbours are counted within 1.32 times the cation's usual distance to its three nearest anions, and their means are over the cations. The mean bond length averages each kind of bond's median. The formation energy is from the elements' crystals and molecules, whose runs had their own cutoff and k-meshes, with no correction. The electrons' responses are plain r²SCAN's. The spectrum is of independent electrons on a finer mesh, with the empty bands raised by HSE06's shift. Tauc's line is fitted where α is 30,000 to 200,000 per cm, and no gap is given where it ends well below the cells' lowest transitions. The index is at 633 nm, from ε∞ in a finite field, with that spectrum's dispersion.", "check_against_measurements": {"summary": "Against measurements on dense films and bulk glasses of oxides and oxynitrides, this method's mean error, and its root-mean-square error in a change, were: density 1% low and 5% (45 cases); Young's modulus 18% low and 21% (29 cases); index 1% high and 3% (34 cases); dielectric constant κ 3% low and 37% (76 cases); Tauc gap 13% low and 23% (31 cases, and 1 with no value). Over amorphous materials of all sorts, they were 1% high and 2% for 50 bond lengths, and 1% high and 13% for 53 coordination numbers. No formation energy or thermal conductivity was compared.", "properties": {"density": {"bar": "met", "least_change_taken_as_resolved": "12%"}, "Young's modulus": {"bar": "missed, with an error in a change of 21% (23% among films), against a bar of 11% and 64% for predicting no change", "least_change_taken_as_resolved": "26%"}, "refractive index": {"bar": "missed, with an error in a change of 4.1% among films, against a bar of 3.5% and 19% for predicting no change", "least_change_taken_as_resolved": "7%"}, "dielectric constant κ": {"bar": "missed, with an error in a change of 37% (45% among films), against a bar of 15% and 90% for predicting no change", "least_change_taken_as_resolved": "57%"}, "Tauc gap": {"bar": "missed, with an error in a change of 23%, against a bar of 9% and 39% for predicting no change", "least_change_taken_as_resolved": "26%"}, "mean bond length": {"bar": "missed, with an error in a change of 2.7% among films, against a bar of 2% and 22% for predicting no change", "least_change_taken_as_resolved": "4%"}, "mean coordination number": {"bar": "missed, with an error in a change of 13% (15% among films), against a bar of 10% and 69% for predicting no change", "least_change_taken_as_resolved": "17%"}}}, "atoms_in_the_cell": {"Al": 4, "O": 66, "Si": 30}, "density_g_per_cm3": 2.3, "youngs_modulus_gpa": 65.027, "mean_coordination": 3.971, "mean_bond_length_angstrom": 1.632, "formation_energy_ev_per_atom": -2.974, "static_dielectric_constant": 3.992, "refractive_index": 1.483, "tauc_gap_ev": 7.259, "bulk_modulus_gpa": 38.295, "shear_modulus_gpa": 26.716, "electronic_dielectric_constant": 2.176, "hse06_gap_between_levels_at_gamma_ev": 6.646, "failures": [], "structure_from_the_learned_potential": {"cubic_cell_side_angstrom": 11.344, "positions_angstrom": {"Al": [[4.013, 3.987, 8.518], [10.099, 3.198, 4.719], [9.959, 4.917, 9.835], [7.621, 8.755, 9.136]], "O": [[8.892, 8.383, 7.673], [0.318, 8.13, 7.693], [8.938, 8.802, 4.787], [8.39, 8.964, 2.082], [5.132, 0.619, 6.053], [2.501, 6.245, 6.29], [3.71, 2.657, 9.597], [4.106, 3.671, 6.846], [8.074, 4.726, 9.806], [8.17, 6.385, 0.627], [1.657, 6.237, 11.214], [10.295, 0.676, 7.84], [8.133, 9.424, 10.645], [4.355, 0.003, 3.642], [7.057, 7.145, 9.593], [3.513, 4.59, 0.756], [5.893, 3.494, 9.047], [1.447, 8.536, 1.283], [10.649, 3.446, 9.368], [3.106, 10.311, 5.741], [10.996, 10.831, 10.069], [6.589, 1.47, 4.058], [10.193, 2.89, 6.379], [10.094, 8.118, 0.358], [1.045, 1.523, 9.231], [1.279, 10.448, 8.09], [2.04, 3.862, 5.244], [10.711, 4.432, 3.841], [9.072, 2.21, 3.827], [9.666, 10.805, 0.913], [2.71, 1.463, 6.495], [1.465, 8.605, 10.018], [1.953, 10.236, 3.316], [1.172, 6.208, 4.087], [5.88, 5.363, 11.258], [7.238, 7.164, 5.93], [4.15, 2.475, 4.495], [5.515, 8.959, 1.51], [3.642, 7.911, 0.016], [10.891, 1.758, 0.046], [2.951, 8.162, 7.94], [10.415, 5.381, 0.062], [3.667, 5.488, 3.979], [1.43, 3.59, 10.922], [5.714, 6.864, 3.067], [4.021, 8.738, 3.758], [10.425, 6.509, 2.371], [4.994, 9.928, 10.427], [5.001, 6.631, 6.943], [5.471, 2.81, 0.256], [3.441, 5.6, 8.728], [8.364, 1.005, 6.061], [5.536, 4.372, 2.405], [10.144, 6.269, 8.824], [6.569, 9.933, 8.4], [3.323, 10.33, 1.046], [6.557, 9.245, 3.89], [5.836, 0.902, 9.702], [1.15, 4.753, 1.949], [0.873, 11.162, 1.123], [7.123, 4.922, 7.304], [9.929, 6.822, 6.194], [8.482, 11.058, 3.706], [8.271, 2.602, 8.15], [4.077, 11.011, 8.185], [6.051, 5.071, 4.95]], "Si": [[5.192, 2.31, 10.085], [3.468, 6.667, 7.513], [5.404, 10.764, 9.117], [7.237, 6.023, 10.704], [7.388, 3.889, 8.502], [5.097, 1.155, 4.513], [0.179, 5.501, 3.013], [10.299, 7.329, 7.704], [5.445, 8.444, 3.043], [1.559, 8.861, 8.432], [9.03, 9.341, 0.612], [0.352, 2.61, 10.241], [3.7, 0.156, 6.698], [10.932, 0.149, 0.215], [8.667, 7.834, 6.016], [2.34, 5.455, 4.902], [6.293, 5.911, 6.309], [5.222, 5.422, 3.599], [3.344, 10.162, 4.142], [5.085, 4.291, 0.856], [0.241, 0.202, 8.735], [8.113, 9.517, 3.568], [2.027, 7.787, 11.293], [3.221, 2.864, 5.784], [8.118, 1.093, 4.44], [1.917, 4.783, 0.536], [9.799, 6.605, 0.878], [9.313, 1.779, 7.147], [1.862, 10.054, 1.705], [4.394, 9.294, 0.403]]}}, "structure_relaxed_by_dft": {"cubic_cell_side_angstrom": 11.315, "positions_angstrom": {"Al": [[4.002, 3.972, 8.502], [10.077, 3.209, 4.7], [9.927, 4.896, 9.822], [7.586, 8.725, 9.096]], "O": [[8.872, 8.364, 7.652], [0.333, 8.095, 7.697], [8.948, 8.786, 4.772], [8.376, 8.927, 2.077], [5.107, 0.626, 6.047], [2.501, 6.227, 6.287], [3.689, 2.634, 9.565], [4.084, 3.668, 6.828], [8.049, 4.704, 9.796], [8.141, 6.382, 0.628], [1.646, 6.217, 11.159], [10.272, 0.673, 7.807], [8.08, 9.393, 10.61], [4.338, 11.308, 3.637], [7.028, 7.117, 9.548], [3.5, 4.58, 0.766], [5.868, 3.48, 9.021], [1.441, 8.492, 1.292], [10.631, 3.442, 9.326], [3.091, 10.275, 5.737], [10.968, 10.796, 10.031], [6.568, 1.467, 4.039], [10.163, 2.896, 6.357], [10.067, 8.106, 0.324], [1.056, 1.516, 9.206], [1.285, 10.426, 8.05], [2.016, 3.858, 5.219], [10.656, 4.457, 3.827], [9.051, 2.227, 3.807], [9.617, 10.787, 0.895], [2.685, 1.462, 6.476], [1.493, 8.61, 10.001], [1.933, 10.201, 3.317], [1.165, 6.222, 4.088], [5.856, 5.346, 11.229], [7.24, 7.137, 5.895], [4.128, 2.473, 4.475], [5.519, 8.942, 1.517], [3.649, 7.868, 0.037], [10.856, 1.754, 0.036], [2.968, 8.155, 7.919], [10.383, 5.36, 0.077], [3.659, 5.481, 3.969], [1.428, 3.576, 10.904], [5.721, 6.839, 3.067], [4.013, 8.702, 3.754], [10.399, 6.54, 2.365], [4.987, 9.886, 10.396], [5.005, 6.623, 6.928], [5.45, 2.791, 0.257], [3.447, 5.589, 8.721], [8.339, 1.003, 6.034], [5.529, 4.346, 2.405], [10.094, 6.256, 8.823], [6.538, 9.894, 8.345], [3.311, 10.288, 1.046], [6.553, 9.225, 3.901], [5.828, 0.888, 9.668], [1.144, 4.768, 1.954], [0.859, 11.12, 1.117], [7.119, 4.915, 7.297], [9.919, 6.794, 6.185], [8.475, 11.038, 3.681], [8.245, 2.586, 8.133], [4.044, 10.981, 8.179], [6.037, 5.034, 4.948]], "Si": [[5.171, 2.289, 10.057], [3.474, 6.653, 7.503], [5.386, 10.724, 9.085], [7.21, 6.008, 10.676], [7.366, 3.874, 8.488], [5.078, 1.154, 4.5], [0.172, 5.523, 3.012], [10.28, 7.306, 7.697], [5.446, 8.419, 3.049], [1.576, 8.847, 8.41], [8.99, 9.317, 0.6], [0.356, 2.605, 10.208], [3.675, 0.156, 6.69], [10.894, 0.146, 0.205], [8.663, 7.814, 5.995], [2.331, 5.452, 4.891], [6.289, 5.894, 6.293], [5.217, 5.398, 3.595], [3.328, 10.123, 4.138], [5.069, 4.272, 0.858], [0.247, 0.201, 8.701], [8.109, 9.496, 3.56], [2.031, 7.761, 11.266], [3.197, 2.862, 5.764], [8.101, 1.101, 4.411], [1.909, 4.776, 0.54], [9.771, 6.602, 0.872], [9.288, 1.776, 7.122], [1.848, 10.017, 1.706], [4.395, 9.26, 0.41]]}}, "run_times": ["melt and quench on the learned potential PET-MAD-S 1.6 (with VASP's single points, to correct its pressure), 6 runs (100 atoms): 4,462 to 6,325 s each on 4 vCPUs (AMD EPYC).", "r²SCAN+rVV10 relaxation in VASP, 6 runs (100 atoms): 237 to 662 s each on 16 vCPUs (AMD EPYC, Intel Xeon).", "r²SCAN response to a field in VASP, 4 runs (100 atoms): 795 to 1,413 s each on 16 vCPUs (AMD EPYC).", "r²SCAN+rVV10 force constants in VASP, 4 runs (100 atoms): 339 to 632 s each on 16 vCPUs (AMD EPYC, Intel Xeon).", "r²SCAN+rVV10 elastic constants in VASP, 6 runs (100 atoms): 612 to 1,342 s each on 16 vCPUs (AMD EPYC, Intel Xeon).", "HSE06 levels in VASP, 4 runs (100 atoms): 115 to 223 s each on 16 vCPUs (AMD EPYC).", "r²SCAN optical spectrum in VASP, 4 runs (100 atoms): 411 to 675 s each on 16 vCPUs (AMD EPYC).", "r²SCAN response to a field in VASP (again, by damped steps, as the Born charges had missed their sum rule), 3 runs (100 atoms): 1,485 to 2,352 s each on 16 vCPUs (AMD EPYC)."]}